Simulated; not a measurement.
{"formula": "Ti2Ni2IrPdAl2", "space_group": "P-4m2", "property": "electric field gradients and quadrupole couplings", "method": {"name": "r²SCAN", "program": "our DFT code", "known_error": "These runs use our DFT code's usual PAW data, as the ground state did."}, "notes": ["The gradients are for atoms at rest. Vzz is the tensor's principal value of largest size. A coupling is the size of eQVzz/h, for the isotope's tabulated quadrupole moment Q (Stone, IAEA, INDC(NDS)-0833, 2021). A site's number counts its element's sites in the structure's order.", "Spin–orbit coupling is left out, which can move the gradients at and beside Ir. In our tests it moved some heavy elements' by next to nothing, and Bi's in Bi₂Se₃ by over half."], "caution": "Some of these results are doubtful; see the notes after them.", "values": {"sites": {"Ti": {"Vzz_1e21_V_per_m2": -1.39, "asymmetry": 0.96, "isotope": "49Ti", "quadrupole_coupling_size_MHz": 8.3, "highest_NQR_line_MHz": 1.6}, "Ni1": {"Vzz_1e21_V_per_m2": -2.84, "asymmetry": 0.04, "isotope": "61Ni", "quadrupole_coupling_size_MHz": 11.1, "highest_NQR_line_MHz": 5.57}, "Ni2": {"Vzz_1e21_V_per_m2": 0.85, "asymmetry": 0.03, "isotope": "61Ni", "quadrupole_coupling_size_MHz": 3.33, "highest_NQR_line_MHz": 1.66}, "Ir": {"Vzz_1e21_V_per_m2": -0.9, "asymmetry": 0.32, "Vzz_axis": "at 43° to its shortest bond (to Ti)", "isotope": "191Ir", "quadrupole_coupling_size_MHz": 17.7, "highest_NQR_line_MHz": 8.98}, "Pd": {"Vzz_1e21_V_per_m2": -0.59, "asymmetry": 0.5, "isotope": "105Pd", "quadrupole_coupling_size_MHz": 9.47, "highest_NQR_line_MHz": 2.72}, "Al": {"Vzz_1e21_V_per_m2": 0.34, "asymmetry": 0.93, "isotope": "27Al", "quadrupole_coupling_size_MHz": 1.21, "highest_NQR_line_MHz": 0.324}}}, "structure": {"cell": {"a": 4.237, "c": 6.091}, "sites": [["Ti", "2g", 0, 0.5, 0.245], ["Ni", "1a", 0, 0, 0], ["Ni", "1c", 0.5, 0.5, 0.5], ["Ir", "1b", 0.5, 0.5, 0], ["Pd", "1d", 0, 0, 0.5], ["Al", "2g", 0, 0.5, 0.7485]], "relaxed_in": "r²SCAN", "starting_structure": "a calculated one from the Open Quantum Materials Database"}, "ground_state": {"method": "r²SCAN", "program": "our DFT code", "energy_above_hull_meV_per_atom": 29, "magnetic_order": "antiferromagnetic", "kind_of_order_is_decided_in_this_method": false}, "notes_on_the_results": {"notes": ["At Ir, a coarser mesh of k-points changes the gradient by 7%.", "By Löwdin's projections in our DFT code, Ir's d orbitals hold 8.07 electrons, and dxy + dx²−y² − (dxz + dyz)/2 − dz² is −0.03, with z along the axis of Vzz. These counts move charge from anions to cations, so they compare only between sites with like neighbours, and to about 0.03 electron. A positive imbalance makes Vzz more positive, but uneven p orbitals, which aren't counted, often outweigh it.", "The gradient at Pd is what is left of large parts that cancel. In our repeats of gradients over 0.3 × 10²¹ V/m² that passed our other checks, our DFT code's and VASP's sizes differed by over a quarter at 3 of 36 sites of Pd.", "The gradient at Ir is less sure than the known error says.", "The gradient at Ni1 and Ni2 is less sure than the known error says. In our repeats of gradients over 0.3 × 10²¹ V/m² that passed our other checks, our DFT code's and VASP's sizes differed by over a quarter at 17 of 48 sites of Ni, against 4% of the sites of most other elements.", "At Ti, Ni1, Ni2, Pd and Al, a coarser mesh of k-points may change the gradient by up to a quarter, or by 0.04 × 10²¹ V/m² where it is small.", "The gradients are those of the magnetic state, whose order, uneven filling of the orbitals or slight distortion can give a site a gradient or an asymmetry that the structure's symmetry forbids. Where it makes a site's atoms differ, the largest is given. Vzz runs from −1.39 to −1.32 at Ti and from −0.28 to +0.34 at Al. An NQR line leaves out the hyperfine field of that order, which would split it.", "Where the asymmetry is near 1, Vzz's sign and axis say little.", "The remaining notes are on the crystal's structure and ground state.", "Only some starts reach its moments, and DFT often gives such a metal moments that the real one lacks, so this one's may not be real."]}, "run_times": {"this_property": ["Our DFT code, r²SCAN single point with electric field gradients (16 atoms, 864 k-points, spin-polarised): 4.5 min on 16 vCPUs (Intel Xeon).", "Our DFT code, r²SCAN single point with electric field gradients on a coarser k-mesh as a check (16 atoms, 384 k-points, spin-polarised): 77 s on 16 vCPUs (Intel Xeon).", "Our DFT code, r²SCAN single point (16 atoms, 384 k-points, spin-polarised): 83 s on 16 vCPUs (AMD EPYC).", "Together these used 1.9 vCPU-hours."]}}